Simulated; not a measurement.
{"formula": "Y2MgRh5B2", "space_group": "P4/mbm", "property": "optical response and colour of a metal", "method": {"name": "r²SCAN", "program": "dft", "known_error": "In our tests on 21 metals, its reflectance near 633 nm missed the measured one by 4 percentage points in the median, but by 19 to 28 in copper, TiN and AuAl₂, and in an earlier test by 38 in VN."}, "notes": ["The spectrum is that of independent particles, without local fields or spin–orbit coupling. The free electrons' damping isn't calculated, but taken as 0.1 eV. The transitions between bands are smeared by 0.1 eV, and their lifetimes, which would smooth peaks and dips, are left out.", "A reflectance is a flat surface's at normal incidence, and the colour is that of its mirror reflection in daylight. They and ε are means over polarisations. The film is free-standing and has that mean ε, and the sunlight is AM1.5G. The sphere is far smaller than the wavelength, and a value for a range is a mean over photon energy.", "The lowest plasmon is taken as the first energy at which ε₁ rises through zero with an ε₂ under 2, or under 5 if that zero is sharp. The strongest peak of energy loss can lie far higher. Over 8 eV ε₁ often grazes zero, so the plasmon can be many eV wide, and another zero could have counted. Its energy hasn't been tested against measurement."], "values": {"unscreened_plasma_energy_of_free_electrons_eV": 3.88, "least_unscreened_plasma_energy_over_polarisations_eV": 3.44, "polarisation_of_plasmon_and_onset": "along c", "lowest_plasmon_eV": 12.99, "interband_onset_eV": null, "reflectance_percent": {"450 nm": 46, "550 nm": 49, "633 nm": 53, "650 nm": 52}, "permittivity_at_633_nm": {"ε1": 0.67, "ε2": 20}, "interband_ε2": {"0.5 eV": 82, "0.75 eV": 28, "1 eV": 20, "1.25 eV": 19, "1.5 eV": 18, "2 eV": 19, "3 eV": 11, "5 eV": 9.6}, "colour_CIELAB": {"L*": 76, "a*": 1, "b*": 4, "C*": 4}, "sunlight_absorbed_by_an_opaque_piece_percent": 45, "daylight_through_a_10_nm_film_percent": 27, "width_of_hyperbolic_range_eV": 0.0, "absorption_of_a_small_sphere_in_water_um2_per_um3": {"400 to 700 nm": 17, "700 to 1350 nm": 6.5}, "mean_interband_ε2_from_800_to_2500_nm": 27}, "structure": {"cell": {"a": 9.601, "c": 3.154}, "sites": [["Y", "4g", 0.1762, 0.6762, 0], ["Mg", "2a", 0, 0, 0], ["Rh", "2c", 0, 0.5, 0.5], ["Rh", "8j", 0.07, 0.2252, 0.5], ["B", "4g", 0.3773, 0.8773, 0]], "relaxed_in": "r²SCAN", "starting_structure": "a calculated one from the Alexandria database"}, "ground_state": {"method": "r²SCAN", "program": "dft", "energy_above_hull_meV_per_atom": 0, "magnetic_order": "none"}, "notes_on_the_results": {"notes": ["The free electrons' plasma energy is 3.88 eV (3.4 across c and 4.6 along c). The plasmon is given for light polarised along c, where the crystal conducts best. That polarisation's ε₁ first rises through zero at 1.67 eV, but with an ε₂ of 11 that is too damped to count as a plasmon. The lowest zero that is sharp, or has little loss, is the plasmon at 12.99 eV.", "For light polarised along c, the ε₂ of the transitions between bands is already over 1 at 0.3 eV, the lowest energy that is looked at, so no onset is given. A clear window, in which it stays under 1 just above the plasmon, is looked for only where the plasmon lies under 5 eV.", "At 633 nm, depending on the polarisation, it reflects 54% across c and 51% along c, a contrast of 3 points.", "The absorption of a small sphere of it in water has no strong, clear peak between 0.5 and 5 eV, but rises to 44 μm² per μm³ by 5 eV. The sphere's plasmon needs ε₁ near −3.5 and a small ε₂.", "From 4.35 eV to 5.41 eV, ε₁ is negative for one polarisation and positive for another, and that is the widest of several such stretches. But to count as hyperbolic it has to be larger in size than ε₂ in both, and no such range is 0.05 eV wide. Within that stretch it comes nearest at 4.68 eV, where ε is 3.4 + 9.1i across c and −1.7 + 9.3i along c."]}, "run_times": {"this_property": ["r²SCAN single point with independent-particle optics (20 atoms, 224 k-points, 112-point k-mesh for the optics, 285 bands, k·p interpolation between the k-points): 4.2 min on 4 vCPUs (Intel Xeon)."]}}